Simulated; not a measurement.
{"material": "amorphous SiO₂/largely crystalline HfO₂ with an oxide layer of 75% Ba and 25% Po", "family": "dipole layers between amorphous silica and largely crystalline hafnia", "design": {"dopant": "Ba", "codopant": "Po", "share": 25}, "added_cations_1e14_per_cm2": {"Ba": 5.44, "Po": 1.81}, "method": "Learned potentials made this structure. NEP89 quenched the two films, and PET-MAD relaxed them, and then, with every mass set to 25 u, melted the middle of the stack at 5000 K, held it at 3200 K for 4.5 ps, cooled it to 1400 K in 9 ps and then to 100 K, and relaxed it. r²SCAN at 500 eV (PAW, Γ point, dipole correction) then relaxed it for up to 12 steps, towards 0.12 eV/Å. Atoms tagged 0 stayed where the potentials put them, and those tagged 2 moved as one body. The undoped stacks' and crystalline oxides' values were calculated beforehand in the DFT code, with the same PAW files. A threshold shift is the vacuum step of a blank, which is the same stack with a layer of HfO₂, less this stack's.", "check_against_measurements": "This method missed its check: for six elements, differences between mean shifts were 0.32 V off, where 0.25 was allowed and predicting no change gives 0.44. That supports a large change's direction, and not its size. The other quantities are unchecked. No measured shift was compared for Ba. No measured shift was compared for Po.", "limits": "There is no silicon channel, gate metal or fixed charge, and the layer was put at the interface by hand. The potentials have no explicit long-range electrostatics. PET-MAD's energies favour large dipoles more than r²SCAN's do, so it probably exaggerates differences between layers. The slab's free faces can set its gap. The melt's height is fixed by an assumed volume for each oxide, which the added thickness mostly repeats.", "note": "This is one small glass. Its step scatters from glass to glass by 0.6 to 1.2 V, depending on the layer, so only the mean of many is a prediction. A state's shares are as the DFT code divides it among the atoms, and another division would give other shares.", "zero_of_the_shifts": "The blank only adds HfO₂ to HfO₂, which should shift nothing, yet its vacuum step lies 0.26 ± 0.05 V from that of the stack with no layer, for an unknown cause. So the zero of these shifts is unsure by about that much, and those from the blank were mostly more negative than the measured ones.", "threshold_shift_of_all_cells_V": {"mean": -1.208, "standard_error": 0.083, "cells": 128, "mean_from_the_stack_with_no_layer": -0.944}, "r2SCAN": {"vacuum_step_hafnia_less_silica_eV": 0.92, "slab_gap_eV": 1.976, "highest_filled_state_shares": {"O": 0.95, "Si": 0.0, "Hf": 0.05, "Po": 0.0, "Ba": 0.0}, "lowest_empty_state_shares": {"O": 0.47, "Si": 0.04, "Hf": 0.01, "Po": 0.47, "Ba": 0.01}, "threshold_shift_V": -2.413, "largest_force_left_eV_per_angstrom": 0.933, "dopants": {"Ba": {"effective_coordination_number": 5.3, "oxygen_bond_angstrom": 2.674, "share_of_its_oxygens_on_Si": 0.38, "share_of_its_oxygens_on_Hf": 0.69}, "Po": {"effective_coordination_number": 3.38, "oxygen_bond_angstrom": 2.079, "share_of_its_oxygens_on_Si": 0.5, "share_of_its_oxygens_on_Hf": 0.5}}, "Si_O_Si_bridges": 43, "oxygens_on_one_Si": 11, "O_O_bonds": 0}, "HSE06_on_that_structure": {"vacuum_step_hafnia_less_silica_eV": 0.851, "slab_gap_eV": 3.007}, "structure_from_the_learned_potentials": {"cell_angstrom": [10.5, 10.5, 30.0], "elements": "O Si Si O O Si Si O O Si O O Si O O O O O Si O O O O O O O O O Si O O Si O O O Si Si O O O Si O O O Si O O Si O O Si Si Si O Si O O O O Si O O Si Si Si O Si Si O O O O Hf Hf O Hf Hf O O O Hf Hf O O O O O O O O O O Hf O O O Hf Hf Hf O O O O O O Hf O Hf O O O O O O O O O Hf Hf Hf O O O Hf O O O Hf O O Hf Hf Hf O O Hf O O Hf O O Hf O Hf O O O O O Po O O O Po Ba Ba O Ba O Ba Ba Ba", "tags": "100010111110100100110000101010101110111100001000010111000110101000100110121112112212122212122221121221112221121211222221211111121211212222111122111111111111111111", "positions_angstrom": [[10.27, 0.198, 9.992], [2.773, 7.508, 6.271], [5.548, 6.995, 7.075], [3.584, 1.217, 8.016], [2.259, 2.296, 10.033], [3.217, 6.475, 8.781], [10.154, 5.192, 10.862], [0.672, 1.627, 12.067], [3.577, 0.099, 10.606], [4.494, 9.95, 11.797], [0.808, 4.159, 11.316], [2.497, 7.604, 7.87], [4.576, 9.455, 14.667], [8.548, 8.969, 6.113], [0.393, 4.509, 6.849], [0.151, 9.495, 12.28], [6.854, 7.806, 7.587], [10.115, 5.268, 9.212], [3.546, 1.408, 9.621], [4.542, 8.349, 11.425], [9.142, 8.653, 8.683], [6.147, 5.694, 6.313], [2.276, 0.732, 5.883], [8.913, 0.657, 7.65], [2.931, 3.066, 12.496], [10.33, 0.14, 5.506], [2.76, 9.256, 18.468], [8.212, 4.478, 7.557], [10.197, 0.424, 11.604], [4.796, 1.503, 5.733], [8.686, 4.8, 11.439], [2.027, 4.667, 6.803], [3.07, 6.527, 10.36], [8.649, 0.699, 12.005], [4.969, 2.086, 9.978], [0.05, 9.358, 9.103], [6.046, 3.221, 9.59], [5.43, 8.144, 14.252], [7.817, 8.684, 11.736], [2.073, 7.827, 12.398], [6.69, 4.342, 7.014], [7.545, 0.778, 5.389], [4.416, 7.71, 6.118], [2.776, 3.269, 6.393], [7.5, 10.185, 11.397], [5.593, 3.934, 8.156], [2.401, 5.958, 5.835], [9.656, 5.201, 7.665], [9.346, 6.672, 7.054], [3.36, 9.004, 15.644], [8.824, 0.057, 6.118], [1.713, 2.795, 11.506], [0.672, 8.093, 11.624], [0.921, 8.393, 10.04], [1.202, 10.078, 6.211], [2.55, 5.073, 8.291], [4.798, 6.534, 8.435], [10.403, 6.662, 11.557], [5.87, 4.21, 10.874], [6.364, 1.635, 6.146], [7.576, 2.584, 9.483], [6.475, 1.238, 7.729], [8.054, 4.728, 13.018], [3.366, 1.736, 6.5], [7.773, 1.135, 8.712], [0.888, 9.844, 7.801], [3.438, 7.182, 11.797], [8.456, 7.984, 7.379], [6.737, 3.186, 5.901], [3.944, 6.12, 12.836], [7.475, 10.475, 9.779], [1.851, 8.677, 5.617], [1.102, 5.765, 20.363], [4.599, 2.197, 24.185], [5.686, 8.033, 17.354], [8.123, 4.09, 20.317], [1.137, 9.725, 19.734], [2.848, 1.048, 24.609], [5.14, 2.569, 19.424], [0.682, 7.604, 19.958], [2.846, 10.114, 23.081], [6.351, 10.113, 23.08], [6.856, 5.845, 13.058], [4.598, 3.45, 22.603], [1.486, 7.322, 16.764], [6.351, 8.74, 24.55], [9.849, 8.739, 24.561], [8.11, 8.702, 22.598], [9.21, 5.172, 14.044], [2.846, 6.301, 24.61], [6.311, 10.126, 20.943], [4.599, 0.725, 22.794], [9.846, 4.859, 23.086], [8.098, 5.978, 22.79], [6.35, 1.048, 24.608], [2.91, 10.037, 20.944], [8.003, 8.818, 20.384], [4.598, 7.447, 24.182], [3.433, 7.667, 17.256], [1.09, 8.701, 22.598], [8.101, 3.452, 22.601], [9.735, 9.784, 20.856], [5.952, 7.593, 20.299], [1.061, 1.123, 19.331], [1.098, 0.729, 22.792], [2.845, 4.861, 23.088], [4.597, 5.975, 22.795], [10.383, 7.27, 18.026], [8.474, 7.288, 19.148], [6.35, 3.489, 24.556], [6.416, 4.845, 20.998], [8.1, 0.728, 22.79], [5.329, 5.465, 18.44], [9.894, 4.862, 20.96], [1.097, 3.45, 22.606], [2.844, 8.741, 24.55], [6.348, 6.3, 24.608], [8.1, 2.195, 24.183], [6.348, 4.862, 23.085], [5.236, 6.137, 14.509], [4.599, 8.7, 22.598], [4.87, 4.033, 14.309], [3.548, 7.208, 19.389], [4.406, 9.059, 19.961], [0.044, 9.314, 18.0], [6.93, 1.386, 17.445], [0.666, 5.397, 18.54], [8.1, 7.447, 24.181], [7.781, 9.944, 18.772], [9.844, 3.487, 24.559], [6.446, 1.16, 19.468], [7.046, 6.398, 17.818], [1.095, 7.448, 24.182], [10.39, 7.759, 14.394], [9.845, 6.296, 24.61], [9.849, 10.109, 23.083], [9.848, 1.044, 24.611], [1.096, 5.976, 22.794], [4.821, 5.896, 20.261], [3.78, 6.151, 15.883], [6.643, 5.802, 15.919], [6.588, 9.885, 16.986], [2.848, 3.49, 24.561], [1.097, 2.194, 24.188], [7.871, 4.626, 18.46], [8.165, 9.266, 15.863], [8.937, 6.741, 16.662], [7.33, 3.273, 13.177], [5.976, 0.112, 11.872], [5.281, 2.999, 12.672], [3.873, 10.11, 13.287], [8.15, 2.178, 19.975], [2.933, 5.011, 20.892], [8.458, 7.42, 14.779], [1.43, 5.688, 14.578], [0.938, 9.663, 15.526], [5.13, 10.302, 18.609], [2.925, 2.253, 20.563], [5.454, 0.064, 15.426], [5.489, 3.375, 16.903], [9.541, 1.381, 18.004], [6.77, 6.794, 10.665]]}, "structure_after_r2SCAN": {"cell_angstrom": [10.5, 10.5, 30.0], "elements": "O Si Si O O Si Si O O Si O O Si O O O O O Si O O O O O O O O O Si O O Si O O O Si Si O O O Si O O O Si O O Si O O Si Si Si O Si O O O O Si O O Si Si Si O Si Si O O O O Hf Hf O Hf Hf O O O Hf Hf O O O O O O O O O O Hf O O O Hf Hf Hf O O O O O O Hf O Hf O O O O O O O O O Hf Hf Hf O O O Hf O O O Hf O O Hf Hf Hf O O Hf O O Hf O O Hf O Hf O O O O O Po O O O Po Ba Ba O Ba O Ba Ba Ba", "tags": "100010111110100100110000101010101110111100001000010111000110101000100110121112112212122212122221121221112221121211222221211111121211212222111122111111111111111111", "positions_angstrom": [[10.258, 0.284, 9.901], [2.773, 7.508, 6.271], [5.548, 6.995, 7.075], [3.584, 1.217, 8.016], [2.3, 2.477, 9.947], [3.217, 6.475, 8.781], [10.21, 5.247, 10.852], [0.658, 1.873, 11.919], [3.524, 0.202, 10.535], [4.506, 10.048, 11.642], [1.006, 4.383, 11.295], [2.497, 7.604, 7.87], [4.849, 9.673, 14.406], [8.548, 8.969, 6.113], [0.393, 4.509, 6.849], [0.317, 9.81, 12.299], [6.854, 7.806, 7.587], [10.115, 5.268, 9.212], [3.541, 1.514, 9.591], [4.51, 8.47, 11.221], [9.142, 8.653, 8.683], [6.147, 5.694, 6.313], [2.276, 0.732, 5.883], [8.913, 0.657, 7.65], [3.055, 3.086, 12.423], [10.33, 0.14, 5.506], [3.201, 9.53, 18.125], [8.212, 4.478, 7.557], [10.242, 0.611, 11.496], [4.796, 1.503, 5.733], [8.791, 4.662, 11.38], [2.027, 4.667, 6.803], [2.998, 6.556, 10.333], [8.679, 0.84, 11.906], [4.982, 2.132, 9.974], [0.05, 9.358, 9.103], [6.074, 3.239, 9.587], [5.67, 8.361, 13.92], [7.946, 8.779, 11.799], [2.111, 7.848, 12.403], [6.69, 4.342, 7.014], [7.545, 0.778, 5.389], [4.416, 7.71, 6.118], [2.776, 3.269, 6.393], [7.562, 10.254, 11.381], [5.593, 3.934, 8.156], [2.401, 5.958, 5.835], [9.656, 5.201, 7.665], [9.346, 6.672, 7.054], [3.717, 9.245, 15.454], [8.824, 0.057, 6.118], [1.803, 2.965, 11.44], [0.54, 8.163, 11.903], [0.803, 8.48, 10.227], [1.202, 10.078, 6.211], [2.55, 5.073, 8.291], [4.798, 6.534, 8.435], [10.279, 6.721, 11.518], [5.932, 4.233, 10.875], [6.364, 1.635, 6.146], [7.589, 2.584, 9.473], [6.475, 1.238, 7.729], [8.251, 4.664, 12.976], [3.366, 1.736, 6.5], [7.773, 1.135, 8.712], [0.888, 9.844, 7.801], [3.458, 7.289, 11.688], [8.456, 7.984, 7.379], [6.737, 3.186, 5.901], [4.226, 6.273, 12.61], [7.491, 10.452, 9.749], [1.851, 8.677, 5.617], [1.595, 6.142, 19.955], [5.084, 2.537, 23.765], [5.938, 8.41, 17.03], [8.606, 4.407, 19.93], [1.605, 10.087, 19.351], [3.333, 1.388, 24.189], [5.677, 2.952, 19.122], [1.093, 7.968, 19.563], [3.331, 10.454, 22.662], [6.836, 10.452, 22.66], [7.12, 5.866, 12.983], [5.084, 3.79, 22.183], [1.787, 7.687, 16.284], [6.836, 9.08, 24.13], [10.334, 9.079, 24.141], [8.595, 9.042, 22.178], [9.468, 4.978, 13.95], [3.331, 6.641, 24.19], [6.786, 10.436, 20.528], [5.084, 1.065, 22.374], [10.331, 5.199, 22.666], [8.583, 6.317, 22.37], [6.835, 1.388, 24.188], [3.387, 10.395, 20.533], [8.474, 9.17, 19.993], [5.083, 7.787, 23.762], [3.759, 7.908, 16.997], [1.575, 9.041, 22.178], [8.586, 3.792, 22.181], [10.19, 10.151, 20.416], [6.456, 7.885, 19.765], [1.544, 1.469, 18.903], [1.583, 1.068, 22.373], [3.33, 5.2, 22.668], [5.082, 6.314, 22.375], [10.784, 7.668, 17.665], [8.946, 7.632, 18.766], [6.835, 3.829, 24.136], [6.907, 5.204, 20.589], [8.586, 1.068, 22.37], [5.68, 5.817, 18.088], [10.38, 5.216, 20.514], [1.582, 3.79, 22.186], [3.329, 9.08, 24.13], [6.833, 6.639, 24.189], [8.586, 2.535, 23.764], [6.833, 5.201, 22.665], [5.446, 6.356, 14.305], [5.084, 9.04, 22.178], [5.004, 4.246, 14.17], [3.925, 7.523, 19.169], [4.871, 9.384, 19.578], [0.493, 9.683, 17.573], [7.349, 1.706, 17.056], [1.208, 5.793, 18.108], [8.585, 7.787, 23.761], [8.182, 10.216, 18.322], [10.329, 3.827, 24.14], [6.925, 1.508, 19.099], [7.395, 6.797, 17.597], [1.58, 7.788, 23.763], [10.538, 7.887, 13.608], [10.33, 6.636, 24.191], [10.334, 10.449, 22.664], [10.333, 1.384, 24.191], [1.581, 6.316, 22.375], [5.254, 6.186, 19.937], [4.042, 6.331, 15.673], [6.967, 6.281, 15.656], [6.886, 10.242, 16.637], [3.333, 3.83, 24.141], [1.582, 2.534, 23.768], [8.246, 5.022, 18.088], [8.41, 9.495, 15.394], [9.368, 7.118, 16.236], [7.401, 3.272, 13.188], [6.008, 0.162, 11.765], [5.377, 3.078, 12.647], [3.914, 10.249, 13.136], [8.654, 2.511, 19.52], [3.396, 5.295, 20.487], [8.613, 7.682, 14.472], [1.478, 5.759, 14.573], [1.304, 9.79, 14.927], [5.532, 10.714, 18.242], [3.392, 2.588, 20.186], [5.773, 0.333, 15.017], [5.986, 3.749, 16.641], [9.994, 1.605, 17.543], [6.845, 6.851, 10.704]]}, "run_times": ["melt and quench of 2 cells with the learned potential PET-MAD, 64 runs (162 atoms): 1,970 to 12,846 s each on 4 vCPUs (AMD EPYC, Intel Xeon).", "r²SCAN relaxation, 128 runs (162 atoms): 371 to 2,532 s each on 16 vCPUs (AMD EPYC, Intel Xeon).", "HSE06 single point, 4 runs (162 atoms): 584 to 1,464 s each on 16 vCPUs (AMD EPYC, Intel Xeon)."]}